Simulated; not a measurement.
{"formula": "HfNiSn", "space_group": "F-43m", "property": "the elastic constants, and the bulk, shear and Young's moduli", "method": {"name": "small strains, starting from the crystal as relaxed in r²SCAN", "program": "VASP 6.6.1", "run_in": "r²SCAN", "as_run": ["VASP strained the relaxed crystal, in r²SCAN."], "in_general": "The cell is strained slightly along each independent direction, its atoms are relaxed, and the elastic constants are read from the stresses, in the ground state's own method and magnetic order. The moduli are Hill's means for a dense polycrystal at 0 K. They say how a perfect crystal gives at first, and nothing of when it yields or breaks. Our DFT code, VASP or ABINIT gives the forces and stresses, and our own scripts fit the constants to them. Outside our DFT code they also relax the atoms, and they correct VASP's stress for its cutoff."}, "notes": ["VASP strained the relaxed crystal, in r²SCAN."], "structure": {"cell": {"a": 6.07}, "sites": [["Hf", "4a", 0, 0, 0], ["Ni", "4c", 0.25, 0.25, 0.25], ["Sn", "4b", 0.5, 0.5, 0.5]], "relaxed_in": "r²SCAN", "starting_structure": "a calculated one from the Materials Project"}, "values": {"bulk_modulus_in_GPa": 140, "shear_modulus_in_GPa": 87, "Young's_modulus_in_GPa": 216}, "notes_on_the_results": {"notes": ["Elastic constants in GPa (atoms relaxed under strains of about 1%): C₁₁ = 268, C₁₂ = 76.0, C₄₄ = 81.5.", "A polycrystal, by Hill's mean: bulk modulus 140 GPa, shear modulus 87.0 GPa, Young's modulus 216 GPa, Poisson's ratio 0.24."]}, "run_times": {"this_calculation": ["The learned potential PET-OMat, finite-difference Hessian to precondition DFT's relaxation, 2 runs (3 atoms): 11 to 12 s each on 4 vCPUs (AMD EPYC).", "VASP, r²SCAN relaxation in a fixed cell for the elastic constants, 2 runs (3 atoms, 1,024 k-points, 2 steps): 2.8 to 5.8 min each on 16 vCPUs (AMD EPYC).", "Together these used 2.3 vCPU-hours."]}}